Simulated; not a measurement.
{"material": "LaYO₃/BaZr₀.₇₅Hf₀.₂₅O₃ on LaYO₃(001)", "family": "junctions of perovskite oxides", "design": {"substrate": "LaYO3", "face": "001", "first": "LaYO3", "second": "BaZr0.75Hf0.25O3"}, "junction": "LaYO₃/BaZr₀.₇₅Hf₀.₂₅O₃ on LaYO₃(001)", "structure": "perovskite", "substrate": "LaYO₃", "face": "(001)", "method": {"program": "dft", "version": "0.2.0 for most permittivities and relaxations of superlattices", "settings": "PAW at 520 eV. Each layer is relaxed in r²SCAN as a strained bulk crystal. Its band edges are those of a dielectric-dependent hybrid, which is PBE0 with its share of exact exchange set once to the inverse of the layer's electronic permittivity in r²SCAN. r²SCAN adds the shifts from a finer k-mesh and from spin–orbit coupling. The potentials at the atoms of an r²SCAN superlattice line up the two layers, whose middles are held while the interfaces relax, and the barriers are the mean of its two interfaces'."}, "check_against_measurements": {"summary": "The barrier for holes was compared with five measured junctions (Schafranek et al., 2011; Treske et al., 2015; Baniecki et al., 2017; Kim et al., 2019; Hoffmann et al., 2026), which are too few for a verdict. Two of the five are photoemission values that their authors think 0.3 and 0.4 eV too small, and two more junctions were left out since laboratories disagree. Its mean error was 0.58 eV in a value, more than the measured values' mean size of 0.34 eV, and 0.43 eV in a change between two junctions, which beats predicting no change (0.73 eV) only through one of the five. Two barriers calculated as 1.1 eV were measured as 0.16 and 0.30 eV, and one calculated as −0.54 eV as 0.15 eV. HSE06, which hadn't been chosen beforehand, did better on the same five, with 0.37 eV in a value and 0.16 eV in a change. The barrier for electrons did worse than predicting no change, with a mean error of 1.2 eV on six junctions, whose values were derived from valence offsets and gaps, or from tunnelling fits that their authors call underestimates (Kim et al., 2017 and 2019; Cho et al., 2021). Alloys and the gaps are unchecked.", "properties": {"barrier for holes": {"bar": "missed, with too few cases, an error in a change of 0.43 eV, against a bar of 0.35 and 0.73 for predicting no change, and an error in a value of 0.58 eV, against a bar of 0.17", "least_change_taken_as_resolved": "0.75 eV"}}, "failed": {"barrier for electrons": "an error in a change of 0.83 eV, against a bar of 0.13 and 0.27 for predicting no change"}}, "warnings": "An alloy is one small ordered cell, the interfaces are undoped, and the atoms don't vibrate. Whether a layer could be grown, or would relax its strain, separate or take another structure, is untested. Each bulk layer keeps a centre of inversion, so a ferroelectric is calculated unpolarised. The superlattice's free planes can polarise. In five junctions with a titanate, barring their moves in the plane changed the r²SCAN line-up by up to 0.05 eV. Relaxed in the DFT code's r²SCAN, eleven alloys' lattice constants lay from 0.1% below to 0.8% above the interpolated ones, so an alloy's strains can be out by that much. Two B cations in equal amounts are in rock-salt order, whose gap may be far from a random alloy's. The layers share an AO plane at one interface and a BO₂ plane at the other, and the barriers are the mean of the two. Those planes leave no charge even where the cations' valences differ, so any electron gas is left out.", "definitions": "The barrier for electrons is the second layer's conduction edge less the first's, and that for holes is the first's valence edge less the second's. Of the four methods, the last is the result, and the only one that the check against measurements speaks of. The substrate only sets the lattice in the plane. Strain is positive under tension, against a lattice that in an alloy is interpolated linearly between calculated ones.", "barriers_from_the_first_layer_into_the_second_eV": {"r²SCAN": {"electrons": -1.461, "holes": 0.241}, "HSE06": {"electrons": -1.81, "holes": 0.241}, "dielectric-dependent hybrid": {"electrons": -1.842, "holes": 0.187}, "that hybrid with spin–orbit coupling": {"electrons": -1.867, "holes": 0.189}}, "calculated_alignment": "staggered (type II)", "layers": [{"material": "LaYO₃", "is_an_ordered_model_of_an_alloy": false, "strains_along_the_cell_vectors_in_the_plane_percent": [0.0, 0.0], "principal_strains_in_the_plane_percent": [0.0, 0.0], "strain_along_the_growth_percent": 0.22, "mean_bonds_A": {"Y–O": 2.265}, "mean_B_O_B_angles_degrees": {"in the plane": 140.8, "across the plane": 136.4}, "electronic_permittivity_r2scan": 4.25, "share_of_exact_exchange": 0.235, "orbitals_of_the_edges_r2scan": {"valence": {"O 2p": 0.931, "Y 4p": 0.007, "Y 4d": 0.006, "La 5p": 0.025, "La 5d": 0.017, "La 4f": 0.008}, "conduction": {"O 2p": 0.02, "Y 4d": 0.371, "La 5d": 0.129, "La 4f": 0.479}}, "gap_eV": {"r²SCAN": 4.931, "HSE06": 6.247, "dielectric-dependent hybrid": 6.854, "that hybrid with spin–orbit coupling": 6.857}, "structure_before_relaxing_A": {"symbols": ["O", "O", "O", "O", "O", "O", "O", "O", "O", "O", "O", "O", "Y", "Y", "Y", "Y", "La", "La", "La", "La"], "cell": [[6.0, 0.0, 0.0], [0.0, 6.0, 0.0], [0.0, 0.0, 8.486]], "positions": [[1.35, 1.65, -0.212132], [4.35, 1.35, 0.212132], [1.65, 4.65, -0.212132], [4.65, 4.35, 0.212132], [0.300025, 0.0, 2.1215], [2.699975, 3.0, 2.1215], [1.35, 1.65, 4.455132], [4.35, 1.35, 4.030868], [1.65, 4.65, 4.455132], [4.65, 4.35, 4.030868], [-0.300025, 0.0, 6.3645], [3.300025, 3.0, 6.3645], [0.0, 0.0, 0.0], [3.0, 3.0, 0.0], [0.0, 0.0, 4.243], [3.0, 3.0, 4.243], [3.0, 0.0, 2.1215], [0.0, 3.0, 2.1215], [3.0, 0.0, 6.3645], [0.0, 3.0, 6.3645]]}, "structure_after_relaxing_A": {"symbols": ["O", "O", "O", "O", "O", "O", "O", "O", "O", "O", "O", "O", "Y", "Y", "Y", "Y", "La", "La", "La", "La"], "cell": [[6.0, 0.0, 0.0], [0.0, 6.0, 0.0], [0.0, 0.0, 8.504661]], "positions": [[1.162047, 1.843733, 7.923066], [4.162047, 1.156267, 0.581595], [1.837953, 4.843733, 7.923066], [4.837953, 4.156267, 0.581595], [0.774697, 0.35111, 2.126165], [2.225303, 3.35111, 2.126165], [1.162047, 1.843733, 4.833925], [4.162047, 1.156267, 3.670736], [1.837953, 4.843733, 4.833925], [4.837953, 4.156267, 3.670736], [5.225303, -0.35111, 6.378496], [3.774697, 2.64889, 6.378496], [-0.0, 0.0, -0.0], [3.0, 3.0, -0.0], [0.0, -0.0, 4.25233], [3.0, 3.0, 4.25233], [3.077594, -0.268377, 2.126165], [-0.077594, 2.731623, 2.126165], [2.922406, 0.268377, 6.378496], [0.077594, 3.268377, 6.378496]]}}, {"material": "BaZr₀.₇₅Hf₀.₂₅O₃", "is_an_ordered_model_of_an_alloy": true, "strains_along_the_cell_vectors_in_the_plane_percent": [1.06, 1.06], "principal_strains_in_the_plane_percent": [1.06, 1.06], "strain_along_the_growth_percent": -0.54, "mean_bonds_A": {"Zr–O": 2.113, "Hf–O": 2.101}, "mean_B_O_B_angles_degrees": {"in the plane": 180.0, "across the plane": 180.0}, "electronic_permittivity_r2scan": 4.44, "share_of_exact_exchange": 0.225, "orbitals_of_the_edges_r2scan": {"valence": {"O 2p": 1.0}, "conduction": {"Zr 4d": 0.889, "Hf 5d": 0.111}}, "gap_eV": {"r²SCAN": 3.711, "HSE06": 4.678, "dielectric-dependent hybrid": 5.199, "that hybrid with spin–orbit coupling": 5.179}, "structure_before_relaxing_A": {"symbols": ["O", "O", "O", "O", "O", "O", "O", "O", "O", "O", "O", "O", "Zr", "Zr", "Zr", "Hf", "Ba", "Ba", "Ba", "Ba"], "cell": [[6.0, 0.0, 0.0], [0.0, 6.0, 0.0], [0.0, 0.0, 8.342994]], "positions": [[1.35, 1.65, -0.208579], [4.35, 1.35, 0.208579], [1.65, 4.65, -0.208579], [4.65, 4.35, 0.208579], [0.299993, 0.0, 2.085748], [2.700007, 3.0, 2.085748], [1.35, 1.65, 4.380076], [4.35, 1.35, 3.962917], [1.65, 4.65, 4.380076], [4.65, 4.35, 3.962917], [-0.299993, 0.0, 6.257245], [3.299993, 3.0, 6.257245], [0.0, 0.0, 0.0], [3.0, 3.0, 0.0], [0.0, 0.0, 4.171497], [3.0, 3.0, 4.171497], [3.0, 0.0, 2.085748], [0.0, 3.0, 2.085748], [3.0, 0.0, 6.257245], [0.0, 3.0, 6.257245]]}, "structure_after_relaxing_A": {"symbols": ["O", "O", "O", "O", "O", "O", "O", "O", "O", "O", "O", "O", "Zr", "Zr", "Zr", "Hf", "Ba", "Ba", "Ba", "Ba"], "cell": [[6.0, 0.0, 0.0], [0.0, 6.0, 0.0], [-6.5e-05, -6.7e-05, 8.350506]], "positions": [[1.499896, 1.500129, 8.351396], [4.49979, 1.499965, -3.8e-05], [1.500144, 4.499969, 8.350544], [4.500038, 4.499804, -0.00089], [-0.000588, -0.000711, 2.089794], [3.000545, 3.000702, 2.096274], [1.506493, 1.506133, 4.174375], [4.493766, 1.506469, 4.175321], [1.506168, 4.493464, 4.175186], [4.493441, 4.4938, 4.176131], [6.000523, 0.000645, 6.260712], [2.99939, 2.999232, 6.254233], [0.0, -0.0, -0.0], [3.0, 3.0, -0.0], [-3.3e-05, -3.3e-05, 4.175253], [2.999967, 2.999967, 4.175253], [3.000181, -3.1e-05, 2.090719], [-0.000234, 2.999879, 2.090755], [2.999753, -3.6e-05, 6.259788], [0.000168, 3.000054, 6.259751]]}}], "superlattice": {"thicknesses_A": {"BaZr₀.₇₅Hf₀.₂₅O₃": 23.0, "LaYO₃": 27.6}, "atoms_held": [1, 3, 6, 8, 11, 14, 17, 20, 23, 26, 29, 31, 34, 36, 39, 42, 45, 48, 51, 53, 56, 59, 63, 66, 70, 73, 76, 79, 82, 85, 89, 92, 95, 98, 102, 105, 108, 111, 115, 118], "structure_before_relaxing_A": {"symbols": ["O", "O", "O", "O", "O", "O", "O", "O", "O", "O", "O", "O", "O", "O", "O", "O", "O", "O", "O", "O", "O", "O", "O", "O", "O", "O", "O", "O", "O", "O", "O", "O", "O", "Zr", "Zr", "Zr", "Zr", "Zr", "Zr", "Zr", "Zr", "Hf", "Hf", "Hf", "Ba", "Ba", "Ba", "Ba", "Ba", "Ba", "Ba", "Ba", "Ba", "Ba", "Ba", "O", "O", "O", "O", "O", "O", "O", "O", "O", "O", "O", "O", "O", "O", "O", "O", "O", "O", "O", "O", "O", "O", "O", "O", "O", "O", "O", "O", "O", "O", "O", "O", "O", "O", "O", "O", "O", "O", "O", "Y", "Y", "Y", "Y", "Y", "Y", "Y", "Y", "Y", "Y", "Y", "Y", "Y", "La", "La", "La", "La", "La", "La", "La", "La", "La", "La", "La", "La", "La"], "cell": [[6.0, 0.0, 0.0], [0.0, 6.0, 0.0], [-0.000179, -0.000184, 50.60404]], "positions": [[1.499961, 1.500196, 0.00089], [1.499896, 1.500129, 8.351396], [1.499831, 1.500062, 16.701902], [4.499725, 1.499898, 8.350468], [4.49966, 1.499831, 16.700974], [1.500209, 4.500036, 3.8e-05], [1.500144, 4.499969, 8.350544], [1.500079, 4.499902, 16.70105], [4.499973, 4.499737, 8.349616], [4.499908, 4.49967, 16.700122], [5.999412, 5.999289, 2.089794], [5.999347, 5.999222, 10.4403], [5.999282, 5.999155, 18.790806], [3.000545, 3.000702, 2.096274], [3.00048, 3.000635, 10.44678], [3.000415, 3.000568, 18.797286], [1.506493, 1.506133, 4.174375], [1.506428, 1.506066, 12.524881], [1.506363, 1.505999, 20.875387], [4.493766, 1.506469, 4.175321], [4.493701, 1.506402, 12.525827], [4.493636, 1.506335, 20.876333], [1.506168, 4.493464, 4.175186], [1.506103, 4.493397, 12.525692], [1.506038, 4.49333, 20.876198], [4.493441, 4.4938, 4.176131], [4.493376, 4.493733, 12.526637], [4.493311, 4.493666, 20.877143], [0.000523, 0.000645, 6.260712], [0.000458, 0.000578, 14.611218], [2.99939, 2.999232, 6.254233], [2.999325, 2.999165, 14.604739], [2.99926, 2.999098, 22.955245], [0.0, -0.0, -0.0], [5.999935, 5.999933, 8.350506], [5.99987, 5.999866, 16.701012], [2.999935, 2.999933, 8.350506], [2.99987, 2.999866, 16.701012], [5.999967, 5.999967, 4.175253], [5.999902, 5.9999, 12.525759], [5.999837, 5.999833, 20.876265], [2.999967, 2.999967, 4.175253], [2.999902, 2.9999, 12.525759], [2.999837, 2.999833, 20.876265], [3.000181, 5.999969, 2.090719], [3.000116, 5.999902, 10.441225], [3.000051, 5.999835, 18.791731], [5.999766, 2.999879, 2.090755], [5.999701, 2.999812, 10.441261], [5.999636, 2.999745, 18.791767], [2.999753, 5.999964, 6.259788], [2.999688, 5.999897, 14.610294], [0.000168, 3.000054, 6.259751], [0.000103, 2.999987, 14.610257], [3.8e-05, 2.99992, 22.960763], [1.161868, 1.843549, 24.508462], [1.161868, 1.843549, 33.013123], [1.161868, 1.843549, 41.517784], [4.161868, 1.156083, 25.671652], [4.161868, 1.156083, 34.176313], [4.161868, 1.156083, 42.680974], [4.162047, 1.156267, 0.581595], [1.837774, 4.843549, 24.508462], [1.837774, 4.843549, 33.013123], [1.837774, 4.843549, 41.517784], [4.837774, 4.156083, 25.671652], [4.837774, 4.156083, 34.176313], [4.837774, 4.156083, 42.680974], [4.837953, 4.156267, 0.581595], [0.774518, 0.350926, 27.216222], [0.774518, 0.350926, 35.720883], [0.774518, 0.350926, 44.225544], [2.225124, 3.350926, 27.216222], [2.225124, 3.350926, 35.720883], [2.225124, 3.350926, 44.225544], [1.161868, 1.843549, 29.923982], [1.161868, 1.843549, 38.428643], [1.161868, 1.843549, 46.933304], [4.161868, 1.156083, 28.760793], [4.161868, 1.156083, 37.265454], [4.161868, 1.156083, 45.770115], [1.837774, 4.843549, 29.923982], [1.837774, 4.843549, 38.428643], [1.837774, 4.843549, 46.933304], [4.837774, 4.156083, 28.760793], [4.837774, 4.156083, 37.265454], [4.837774, 4.156083, 45.770115], [5.225124, 5.648706, 22.963892], [5.225124, 5.648706, 31.468553], [5.225124, 5.648706, 39.973214], [5.225124, 5.648706, 48.477875], [3.774518, 2.648706, 31.468553], [3.774518, 2.648706, 39.973214], [3.774518, 2.648706, 48.477875], [5.999821, 5.999816, 25.090057], [5.999821, 5.999816, 33.594718], [5.999821, 5.999816, 42.099379], [2.999821, 2.999816, 25.090057], [2.999821, 2.999816, 33.594718], [2.999821, 2.999816, 42.099379], [3.0, 3.0, 0.0], [5.999821, 5.999816, 29.342387], [5.999821, 5.999816, 37.847048], [5.999821, 5.999816, 46.351709], [2.999821, 2.999816, 29.342387], [2.999821, 2.999816, 37.847048], [2.999821, 2.999816, 46.351709], [3.077415, 5.731439, 27.216222], [3.077415, 5.731439, 35.720883], [3.077415, 5.731439, 44.225544], [5.922227, 2.731439, 27.216222], [5.922227, 2.731439, 35.720883], [5.922227, 2.731439, 44.225544], [2.922227, 0.268193, 22.963892], [2.922227, 0.268193, 31.468553], [2.922227, 0.268193, 39.973214], [2.922227, 0.268193, 48.477875], [0.077415, 3.268193, 31.468553], [0.077415, 3.268193, 39.973214], [0.077415, 3.268193, 48.477875]]}, "structure_after_relaxing_A": {"symbols": ["O", "O", "O", "O", "O", "O", "O", "O", "O", "O", "O", "O", "O", "O", "O", "O", "O", "O", "O", "O", "O", "O", "O", "O", "O", "O", "O", "O", "O", "O", "O", "O", "O", "Zr", "Zr", "Zr", "Zr", "Zr", "Zr", "Zr", "Zr", "Hf", "Hf", "Hf", "Ba", "Ba", "Ba", "Ba", "Ba", "Ba", "Ba", "Ba", "Ba", "Ba", "Ba", "O", "O", "O", "O", "O", "O", "O", "O", "O", "O", "O", "O", "O", "O", "O", "O", "O", "O", "O", "O", "O", "O", "O", "O", "O", "O", "O", "O", "O", "O", "O", "O", "O", "O", "O", "O", "O", "O", "O", "Y", "Y", "Y", "Y", "Y", "Y", "Y", "Y", "Y", "Y", "Y", "Y", "Y", "La", "La", "La", "La", "La", "La", "La", "La", "La", "La", "La", "La", "La"], "cell": [[6.0, 0.0, 0.0], [0.0, 6.0, 0.0], [-0.000179, -0.000184, 50.60404]], "positions": [[1.185922, 1.674373, -0.496401], [1.499896, 1.500129, 8.351396], [1.493728, 1.498301, 16.658037], [4.499725, 1.499898, 8.350468], [4.499131, 1.50342, 16.763658], [1.691812, 4.801015, -0.513902], [1.500144, 4.499969, 8.350544], [1.493053, 4.496576, 16.635077], [4.499973, 4.499737, 8.349616], [4.493598, 4.498505, 16.75018], [6.205747, 6.020964, 2.045353], [5.999347, 5.999222, 10.4403], [6.139877, 5.951517, 18.795403], [2.79344, 3.016367, 2.140388], [3.00048, 3.000635, 10.44678], [2.819808, 3.003695, 18.799095], [1.536516, 1.451148, 4.268685], [1.506428, 1.506066, 12.524881], [1.538002, 1.460674, 21.047312], [4.510549, 1.501346, 4.107012], [4.493701, 1.506402, 12.525827], [4.508565, 1.515126, 20.65075], [1.468879, 4.450982, 4.271334], [1.506103, 4.493397, 12.525692], [1.540533, 4.532321, 21.087221], [4.481321, 4.494187, 4.109003], [4.493376, 4.493733, 12.526637], [4.459534, 4.512601, 20.749882], [-0.05621, -0.002287, 6.255943], [0.000458, 0.000578, 14.611218], [3.051082, 2.996396, 6.264952], [2.999325, 2.999165, 14.604739], [3.288313, 2.702127, 22.885232], [-0.089419, 0.001713, -0.074196], [5.999935, 5.999933, 8.350506], [6.009503, 5.99918, 16.702589], [2.999935, 2.999933, 8.350506], [2.980348, 3.003888, 16.701629], [6.015301, 5.976875, 4.167148], [5.999902, 5.9999, 12.525759], [5.992629, 6.033097, 20.884084], [2.987484, 2.978586, 4.174939], [2.999902, 2.9999, 12.525759], [3.019891, 3.040127, 20.878496], [2.981589, 5.963237, 2.164219], [3.000116, 5.999902, 10.441225], [3.000828, 6.016851, 18.784779], [6.013788, 2.951595, 2.158402], [5.999701, 2.999812, 10.441261], [5.991665, 3.013429, 18.763123], [3.007378, 5.990127, 6.269597], [2.999688, 5.999897, 14.610294], [-0.007781, 2.989838, 6.269122], [0.000103, 2.999987, 14.610257], [0.002657, 3.096039, 22.938197], [1.046798, 1.970834, 24.89387], [1.161868, 1.843549, 33.013123], [1.164236, 1.846443, 41.514683], [4.12264, 1.121869, 25.411367], [4.161868, 1.156083, 34.176313], [4.180752, 1.1829, 42.691919], [4.189496, 1.067722, 0.140856], [2.012585, 5.007762, 24.509421], [1.837774, 4.843549, 33.013123], [1.83129, 4.844533, 41.510538], [4.828294, 4.192177, 25.620256], [4.837774, 4.156083, 34.176313], [4.814507, 4.187318, 42.705297], [4.940162, 4.161789, 0.134768], [0.797791, 0.307547, 27.230931], [0.774518, 0.350926, 35.720883], [0.800865, 0.36932, 44.225614], [2.248109, 3.416055, 27.225419], [2.225124, 3.350926, 35.720883], [2.205796, 3.367313, 44.219994], [1.214088, 1.83249, 29.930833], [1.161868, 1.843549, 38.428643], [1.191222, 1.827264, 46.995968], [4.230329, 1.228663, 28.633715], [4.161868, 1.156083, 37.265454], [4.201267, 1.18297, 45.750073], [1.816196, 4.820181, 29.972682], [1.837774, 4.843549, 38.428643], [1.855086, 4.850201, 46.966347], [4.828106, 4.212378, 28.707146], [4.837774, 4.156083, 37.265454], [4.841957, 4.172785, 45.792579], [5.490874, 6.003365, 22.900254], [5.217866, 5.65743, 31.463285], [5.225124, 5.648706, 39.973214], [5.323685, 5.730523, 48.491751], [3.798146, 2.648484, 31.46042], [3.774518, 2.648706, 39.973214], [3.735318, 2.684924, 48.424695], [6.096578, 5.9933, 25.117956], [5.999821, 5.999816, 33.594718], [6.007989, 6.007262, 42.101003], [2.95065, 3.020108, 25.119901], [2.999821, 2.999816, 33.594718], [2.99132, 3.00793, 42.100334], [3.051376, 3.031169, -0.061444], [6.014671, 6.012293, 29.330801], [5.999821, 5.999816, 37.847048], [6.037262, 6.008601, 46.345139], [3.036481, 3.026279, 29.333094], [2.999821, 2.999816, 37.847048], [2.979957, 3.006999, 46.336857], [3.138661, 5.755925, 27.133826], [3.077415, 5.731439, 35.720883], [3.105835, 5.741527, 44.229399], [5.971548, 2.743124, 27.158827], [5.922227, 2.731439, 35.720883], [5.897094, 2.737568, 44.227881], [3.109314, 0.238311, 22.946644], [2.912712, 0.274123, 31.474986], [2.922227, 0.268193, 39.973214], [2.920998, 0.284753, 48.529595], [0.108476, 3.27942, 31.454402], [0.077415, 3.268193, 39.973214], [0.039417, 3.259974, 48.525485]]}}, "run_times": ["r²SCAN relaxation of a strained layer in the DFT code, 4 runs (20 atoms): 37 to 66 s each on 16 vCPUs (AMD EPYC).", "r²SCAN bands and permittivity of a strained layer in the DFT code, 2 runs (20 atoms): 131 to 337 s each on 16 vCPUs (AMD EPYC).", "r²SCAN, HSE06, dielectric-dependent hybrid and spin–orbit levels of a strained layer in the DFT code, 2 runs (20 atoms): 204 to 255 s each on 16 vCPUs (AMD EPYC).", "r²SCAN relaxation of the superlattice (120 atoms): 259 s on 16 vCPUs (AMD EPYC)."]}